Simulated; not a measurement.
{"formula": "Y2O3", "space_group": "C2/m", "property": "point defect", "of": {"defect": "Hf on Y's site", "site": ["Y", "4i", 0.4671, 0, 0.1866]}, "method": {"name": "HSE06 supercell at one k-point, with the atoms held where r²SCAN left them after a search in PBEsol, and corrected for its size", "program": "VASP 6.6.1, with our DFT code for the band gap and the permittivities, and pydefect 0.10.1 for the correction", "known_error": "Twenty donors' levels were 0.13 eV from measured ones on average, but the eight deeper than 0.1 eV were 0.3 off and the worst 1.2."}, "notes": ["Where Hf has a partly filled d or f shell, its levels are less sure, since its structures and spins are r²SCAN's, and a hybrid too can misplace such a shell.", "Only the nearest neighbours are listed, so longer bonds may be left out.", "The remaining notes are on the crystal's structure and ground state.", "A real form can lie above another if it is made at high pressure or temperature. DFT can also misrank two forms, as r²SCAN puts rutile above anatase, and hcp Co above bcc.", "The gap in r²SCAN is typically 20 to 30% too narrow, by our tests."], "caution": "Some of these results are doubtful; see the notes after them.", "structure": {"cell": {"a": 13.947, "b": 3.489, "c": 8.613, "beta": 100.2}, "sites": [["Y", "4i", 0.1353, 0, 0.4875], ["Y", "4i", 0.1906, 0, 0.137], ["Y", "4i", 0.4671, 0, 0.1866], ["O", "2a", 0, 0, 0], ["O", "4i", 0.0291, 0, 0.6569], ["O", "4i", 0.2934, 0, 0.3767], ["O", "4i", 0.3254, 0, 0.0302], ["O", "4i", 0.3724, 0, 0.7177]], "relaxed_in": "r²SCAN", "starting_structure": "a calculated one from the Materials Project"}, "values": {"host_band_gap_eV": 5.61, "stable_charges": null, "transition_levels": [{"charges": "+1/-1", "above_valence_band_eV": null, "below_conduction_band_eV": null}]}, "ground_state": {"method": "r²SCAN", "program": "our DFT code", "energy_above_hull_meV_per_atom": 34, "magnetic_order": "none"}, "notes_on_the_results": {"notes": ["Charges from +1 to −1 were calculated, in a supercell of 75 atoms whose images lie 10.2 Å apart. There, at one mean-value k-point, away from Γ, VASP relaxed eleven defect structures with PBEsol, and then, with r²SCAN, the best at each charge that the defect held. A relaxation stops, often at its first step in the second functional, once it is predicted to gain under 4 meV more in the first or 8 meV in the second, and that gain is counted. One that runs out of steps may have up to 50 meV left. The size correction (after Kumagai and Oba) uses a static permittivity of 17 to 26 by axis. Of three sites it is on the one that is lowest at a charge of +1, by 0.37 and 0.49 eV in PBEsol. Its other charges were started only there, and on another site its levels may differ.", "VASP then ran HSE06 on two of the defect's structures and on the perfect cell, with the atoms held. Those are the states that were stable in r²SCAN or might become so, and the hybrid hasn't tested any other charge. The valence-band top is the perfect cell's highest level, moved by r²SCAN's step from its k-point to the true top, and the gap of 5.6 eV is HSE06's by our DFT code.", "As the Fermi level rises through the gap, the defect's charge seems to go from +1 to −1. (+1/−1) isn't settled: at a charge of 0, the search for a trapped electron found only one that has at most a quarter of its orbital on any one atom, and whose depth this method can't give. Whatever that state's energy, the charges +1 and −1 cross 5.19 eV above the valence-band top and 0.42 eV below the conduction-band bottom, so the donor level is at least that deep. The charge of −1 may not be stable at all, since the state at a charge of 0 may lie lower.", "Counting from the valence-band top, the study from r²SCAN's energies, in the same gap, has (+1/−1) unsettled at 5.16 eV. Not all of that study's levels are settled.", "At a charge of +1, it has 6 O at 2.04 to 2.24 Å, where Y had 6 O at 2.19 to 2.47 Å. At a charge of −1, it has 6 O at 1.99 to 2.23 Å, where Y had 6 O at 2.19 to 2.47 Å.", "HSE06 often makes so wide a gap too narrow, by a few tenths of an eV or, in the widest, by over 2 eV, so levels may lie further from one edge or both than is given, and one just inside the true gap may be missed.", "The remaining notes are on the crystal's structure and ground state.", "The crystal lies 34 meV per atom above another structure of this formula, a measured one (COD 1513300) in space group Ia-3."]}, "run_times": {"this_property": ["Our DFT code, r²SCAN single point (15 atoms, 60 k-points): 8 s on 4 vCPUs (AMD EPYC).", "Our DFT code, HSE06 single point with band energies (15 atoms, 36 k-points, bands at 3 k-points): 51 s on 16 vCPUs (AMD EPYC).", "Our DFT code, r²SCAN single point with band energies (15 atoms, 108 k-points, bands at 4 k-points): 9 s on 4 vCPUs (AMD EPYC).", "Our DFT code, r²SCAN DFPT Γ-point phonons, permittivity and Born charges with their ground state (15 atoms, 60 k-points, further k-points of its own for the field's response): 31 s on 16 vCPUs (Intel Xeon).", "pydefect, finite-size charge corrections, 21 runs: 2 to 4 s each on 4 vCPUs, summing to 48 s.", "Its runs, timed or not, include those on the perfect crystal, and the semilocal search for the defect's structures."]}}